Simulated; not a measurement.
{"material": "amorphous SiO₂/largely crystalline HfO₂ with an oxide layer of 75% Ge and 25% Ta", "family": "dipole layers between amorphous silica and largely crystalline hafnia", "design": {"dopant": "Ta", "codopant": "Ge", "share": 75}, "added_cations_1e14_per_cm2": {"Ge": 5.44, "Ta": 1.81}, "method": "Learned potentials made this structure. NEP89 quenched the two films, and PET-MAD relaxed them, and then, with every mass set to 25 u, melted the middle of the stack at 5000 K, held it at 3200 K for 4.5 ps, cooled it to 1400 K in 9 ps and then to 100 K, and relaxed it. r²SCAN at 500 eV (PAW, Γ point, dipole correction) then relaxed it for up to 12 steps, towards 0.12 eV/Å. Atoms tagged 0 stayed where the potentials put them, and those tagged 2 moved as one body. The undoped stacks' and crystalline oxides' values were calculated beforehand in the DFT code, with the same PAW files. A threshold shift is the vacuum step of a blank, which is the same stack with a layer of HfO₂, less this stack's.", "check_against_measurements": "This method missed its check: for six elements, differences between mean shifts were 0.32 V off, where 0.25 was allowed and predicting no change gives 0.44. That supports a large change's direction, and not its size. The other quantities are unchecked. No measured shift was compared for Ge.", "limits": "There is no silicon channel, gate metal or fixed charge, and the layer was put at the interface by hand. The potentials have no explicit long-range electrostatics. PET-MAD's energies favour large dipoles more than r²SCAN's do, so it probably exaggerates differences between layers. The slab's free faces can set its gap. The melt's height is fixed by an assumed volume for each oxide, which the added thickness mostly repeats.", "note": "This is one small glass. Its step scatters from glass to glass by 0.6 to 1.2 V, depending on the layer, so only the mean of many is a prediction. A state's shares are as the DFT code divides it among the atoms, and another division would give other shares.", "zero_of_the_shifts": "The blank only adds HfO₂ to HfO₂, which should shift nothing, yet its vacuum step lies 0.26 ± 0.05 V from that of the stack with no layer, for an unknown cause. So the zero of these shifts is unsure by about that much, and those from the blank were mostly more negative than the measured ones. This layer's mean shift is negative from the blank and positive from the stack with no layer, so the calculation doesn't show which way it moves a threshold.", "threshold_shift_of_all_cells_V": {"mean": -0.209, "standard_error": 0.072, "cells": 126, "mean_from_the_stack_with_no_layer": 0.06}, "r2SCAN": {"vacuum_step_hafnia_less_silica_eV": -1.542, "slab_gap_eV": 4.211, "highest_filled_state_shares": {"O": 0.96, "Si": 0.0, "Hf": 0.04, "Ge": 0.0, "Ta": 0.0}, "lowest_empty_state_shares": {"O": 0.44, "Si": 0.01, "Hf": 0.08, "Ge": 0.1, "Ta": 0.37}, "threshold_shift_V": -0.402, "largest_force_left_eV_per_angstrom": 0.051, "dopants": {"Ge": {"effective_coordination_number": 4.37, "oxygen_bond_angstrom": 1.783, "share_of_its_oxygens_on_Si": 0.21, "share_of_its_oxygens_on_Hf": 0.58}, "Ta": {"effective_coordination_number": 4.57, "oxygen_bond_angstrom": 1.913, "share_of_its_oxygens_on_Si": 0.11, "share_of_its_oxygens_on_Hf": 0.56}}, "Si_O_Si_bridges": 43, "oxygens_on_one_Si": 10, "O_O_bonds": 0}, "structure_from_the_learned_potentials": {"cell_angstrom": [10.5, 10.5, 30.0], "elements": "O O O O O Si Si O Si Si Si Si O O O O O O Si O O O Si O Si Si O Si Si O O O O O O Si O O O O Si O O O O Si Si Si O O O Si Si Si O O O O O O O Si O O O Si O O Si Si O O Hf Hf O Hf Hf O Hf O O O O O Hf O O O O Hf O O Hf Hf Hf Hf Hf O Hf O O Hf Hf O O O O O O O O Hf O O Hf O Hf O O O O O Hf O O Hf O O O O O Hf O O O O Hf O Hf O O O Hf O Ge Ta O O O O Ge O O O O O Ge O Ge Ge O O O O O O Ta O Ge", "tags": "1110001010101101001111000100110001011100111010110101001111011100011100002121211222111211111221211111222121112222222222212111111221222111211212221111111111111111111111111", "positions_angstrom": [[7.834, 0.226, 12.589], [0.389, 8.604, 8.789], [8.687, 2.274, 17.139], [3.056, 2.138, 5.601], [9.836, 2.84, 7.894], [6.588, 8.017, 8.851], [10.379, 8.387, 14.538], [6.633, 6.939, 7.647], [2.032, 8.32, 9.131], [5.746, 5.693, 7.159], [5.802, 3.55, 11.636], [9.728, 3.36, 6.34], [9.431, 9.659, 10.745], [0.723, 1.343, 15.534], [7.892, 8.933, 8.696], [10.166, 1.318, 12.213], [4.562, 0.267, 6.768], [6.863, 2.815, 7.834], [7.479, 6.235, 11.17], [3.992, 1.648, 18.781], [8.95, 5.918, 10.581], [6.681, 7.218, 10.196], [1.737, 2.535, 6.435], [1.404, 1.349, 7.511], [3.181, 6.99, 7.014], [10.459, 5.307, 10.399], [0.522, 5.616, 8.843], [4.098, 9.515, 7.635], [9.378, 10.384, 12.201], [2.059, 8.165, 10.705], [2.936, 9.624, 8.787], [5.341, 8.984, 8.524], [10.031, 4.957, 6.465], [6.088, 10.373, 16.447], [1.696, 6.51, 6.613], [0.603, 2.348, 11.362], [7.406, 7.113, 12.567], [2.14, 3.456, 17.448], [3.284, 7.019, 8.649], [5.412, 4.876, 8.52], [3.177, 8.291, 11.826], [0.773, 1.601, 9.934], [5.479, 8.945, 13.899], [1.871, 3.975, 7.203], [4.377, 3.705, 12.397], [6.883, 3.196, 6.239], [1.473, 6.28, 13.002], [2.967, 3.517, 13.206], [3.531, 8.483, 6.512], [3.46, 9.858, 12.076], [0.426, 2.668, 5.479], [1.764, 0.111, 15.562], [5.512, 3.273, 8.634], [0.095, 1.511, 8.466], [10.405, 3.756, 10.888], [9.207, 7.884, 15.485], [1.949, 2.648, 12.231], [2.495, 7.537, 13.084], [6.562, 4.777, 6.11], [4.612, 7.573, 11.594], [5.348, 1.086, 13.358], [9.42, 9.428, 9.132], [9.449, 0.382, 8.369], [4.343, 6.039, 6.434], [8.344, 2.953, 5.632], [6.947, 1.374, 13.318], [5.529, 2.85, 10.187], [5.15, 6.153, 13.901], [0.892, 5.282, 7.305], [4.426, 1.811, 6.392], [4.299, 2.592, 7.815], [5.72, 2.302, 5.544], [7.398, 1.795, 24.091], [0.245, 2.595, 20.371], [2.146, 0.651, 24.51], [0.588, 8.174, 20.27], [3.898, 1.801, 24.09], [3.04, 0.2, 14.564], [0.142, 2.744, 16.877], [2.142, 5.905, 24.518], [0.395, 3.054, 22.512], [9.146, 8.344, 24.46], [2.626, 0.534, 16.934], [8.899, 5.815, 17.592], [3.766, 2.981, 20.412], [5.65, 0.651, 24.514], [10.493, 3.989, 18.764], [7.457, 4.984, 15.149], [2.128, 1.648, 20.584], [7.407, 2.653, 20.416], [7.762, 6.37, 19.842], [0.393, 5.58, 22.704], [3.893, 7.055, 24.088], [2.111, 0.294, 18.99], [9.146, 9.712, 22.982], [5.816, 5.452, 19.419], [7.389, 8.229, 20.402], [2.412, 6.929, 20.069], [1.774, 5.212, 19.006], [5.557, 6.979, 20.749], [9.143, 5.903, 24.521], [0.395, 1.798, 24.091], [5.647, 9.716, 22.985], [5.638, 4.18, 20.927], [5.645, 5.907, 24.518], [2.301, 9.458, 20.82], [0.306, 6.81, 14.032], [1.993, 4.16, 20.796], [7.398, 0.33, 22.693], [5.645, 3.093, 24.465], [9.146, 3.089, 24.474], [2.145, 9.718, 22.982], [2.142, 8.346, 24.454], [0.394, 8.306, 22.501], [7.396, 7.052, 24.09], [0.394, 0.333, 22.696], [9.145, 4.462, 22.999], [7.405, 3.052, 22.512], [5.642, 8.347, 24.46], [3.256, 2.925, 14.689], [3.896, 8.307, 22.502], [4.62, 5.274, 16.378], [9.178, 5.84, 15.73], [3.936, 8.212, 16.262], [5.564, 2.729, 16.668], [3.547, 2.443, 16.588], [0.56, 1.489, 18.608], [7.4, 8.302, 22.504], [3.894, 5.579, 22.705], [4.283, 9.632, 18.773], [3.899, 0.333, 22.698], [5.645, 4.467, 22.996], [2.147, 3.092, 24.466], [9.051, 1.61, 20.577], [1.056, 9.171, 15.358], [3.912, 4.588, 19.106], [0.394, 7.054, 24.088], [9.11, 4.19, 20.831], [3.964, 8.136, 20.328], [9.144, 0.646, 24.512], [9.21, 8.983, 20.731], [7.397, 5.579, 22.704], [2.142, 4.465, 22.994], [3.897, 3.055, 22.508], [3.624, 6.646, 16.963], [7.023, 1.605, 16.699], [10.008, 9.337, 13.27], [0.954, 9.208, 18.683], [6.508, 7.329, 16.189], [7.465, 1.563, 14.833], [5.985, 5.82, 15.384], [6.539, 4.957, 11.366], [5.716, 9.605, 20.801], [0.024, 6.314, 19.651], [2.229, 4.948, 13.46], [6.878, 8.763, 18.548], [9.054, 5.216, 19.255], [7.348, 4.08, 18.96], [5.345, 0.475, 19.514], [5.72, 7.492, 12.948], [6.945, 2.738, 12.455], [10.375, 4.294, 15.701], [4.702, 7.065, 18.394], [6.805, 1.124, 18.713], [0.876, 6.039, 11.513], [2.018, 6.25, 17.293], [5.645, 8.701, 17.144], [5.506, 1.717, 20.792], [4.328, 10.229, 13.534]]}, "structure_after_r2SCAN": {"cell_angstrom": [10.5, 10.5, 30.0], "elements": "O O O O O Si Si O Si Si Si Si O O O O O O Si O O O Si O Si Si O Si Si O O O O O O Si O O O O Si O O O O Si Si Si O O O Si Si Si O O O O O O O Si O O O Si O O Si Si O O Hf Hf O Hf Hf O Hf O O O O O Hf O O O O Hf O O Hf Hf Hf Hf Hf O Hf O O Hf Hf O O O O O O O O Hf O O Hf O Hf O O O O O Hf O O Hf O O O O O Hf O O O O Hf O Hf O O O Hf O Ge Ta O O O O Ge O O O O O Ge O Ge Ge O O O O O O Ta O Ge", "tags": "1110001010101101001111000100110001011100111010110101001111011100011100002121211222111211111221211111222121112222222222212111111221222111211212221111111111111111111111111", "positions_angstrom": [[7.766, 0.193, 12.503], [0.388, 8.604, 8.747], [8.572, 2.095, 17.097], [3.056, 2.138, 5.601], [9.836, 2.84, 7.894], [6.588, 8.017, 8.851], [10.257, 8.319, 14.528], [6.633, 6.939, 7.647], [2.025, 8.316, 9.111], [5.746, 5.693, 7.159], [5.732, 3.523, 11.633], [9.728, 3.36, 6.34], [9.438, 9.621, 10.728], [0.678, 1.282, 15.486], [7.892, 8.933, 8.696], [10.113, 1.277, 12.199], [4.562, 0.267, 6.768], [6.863, 2.815, 7.834], [7.424, 6.198, 11.161], [3.877, 1.511, 18.752], [8.888, 5.867, 10.554], [6.661, 7.238, 10.212], [1.737, 2.535, 6.435], [1.404, 1.349, 7.511], [3.181, 6.99, 7.014], [10.407, 5.272, 10.382], [0.522, 5.616, 8.843], [4.098, 9.515, 7.635], [9.322, 10.344, 12.176], [2.002, 8.08, 10.671], [2.936, 9.624, 8.787], [5.341, 8.984, 8.524], [10.031, 4.957, 6.465], [5.94, 10.242, 16.418], [1.696, 6.51, 6.613], [0.548, 2.316, 11.359], [7.327, 7.025, 12.59], [2.004, 3.332, 17.439], [3.284, 7.019, 8.649], [5.412, 4.876, 8.52], [3.104, 8.177, 11.81], [0.765, 1.579, 9.934], [5.388, 8.836, 13.892], [1.871, 3.975, 7.203], [4.302, 3.667, 12.383], [6.883, 3.196, 6.239], [1.379, 6.216, 13.016], [2.899, 3.47, 13.207], [3.531, 8.483, 6.512], [3.393, 9.744, 12.038], [0.426, 2.668, 5.479], [1.688, 0.02, 15.52], [5.512, 3.273, 8.634], [0.095, 1.511, 8.466], [10.351, 3.718, 10.864], [9.081, 7.82, 15.472], [1.884, 2.61, 12.233], [2.396, 7.477, 13.081], [6.562, 4.777, 6.11], [4.519, 7.421, 11.595], [5.262, 0.973, 13.21], [9.423, 9.419, 9.114], [9.449, 0.382, 8.369], [4.343, 6.039, 6.434], [8.344, 2.953, 5.632], [6.851, 1.298, 13.26], [5.497, 2.824, 10.178], [5.061, 6.028, 13.903], [0.892, 5.282, 7.305], [4.426, 1.811, 6.392], [4.299, 2.592, 7.815], [5.72, 2.302, 5.544], [7.254, 1.602, 24.067], [0.107, 2.43, 20.339], [2.001, 0.458, 24.487], [0.444, 8.011, 20.249], [3.753, 1.608, 24.067], [2.983, 0.109, 14.542], [0.01, 2.636, 16.84], [1.998, 5.712, 24.495], [0.25, 2.861, 22.488], [9.001, 8.151, 24.436], [2.522, 0.399, 16.914], [8.778, 5.731, 17.591], [3.63, 2.81, 20.388], [5.506, 0.458, 24.49], [10.339, 3.837, 18.729], [7.349, 4.845, 15.181], [1.998, 1.47, 20.553], [7.264, 2.491, 20.386], [7.621, 6.21, 19.851], [0.248, 5.387, 22.68], [3.748, 6.862, 24.064], [1.961, 0.129, 18.952], [9.001, 9.519, 22.958], [5.674, 5.294, 19.41], [7.239, 8.064, 20.38], [2.266, 6.769, 20.048], [1.624, 5.055, 18.987], [5.409, 6.814, 20.728], [8.998, 5.71, 24.497], [0.25, 1.604, 24.068], [5.502, 9.523, 22.962], [5.516, 4.001, 20.895], [5.5, 5.714, 24.494], [2.156, 9.284, 20.794], [0.204, 6.747, 14.034], [1.84, 3.979, 20.761], [7.253, 0.136, 22.669], [5.5, 2.9, 24.442], [9.002, 2.896, 24.45], [2.0, 9.525, 22.958], [1.998, 8.153, 24.43], [0.25, 8.113, 22.478], [7.251, 6.859, 24.067], [0.25, 0.14, 22.672], [9.0, 4.269, 22.975], [7.26, 2.859, 22.488], [5.497, 8.154, 24.436], [3.186, 2.848, 14.676], [3.752, 8.114, 22.478], [4.495, 5.128, 16.378], [9.052, 5.766, 15.734], [3.803, 8.058, 16.234], [5.445, 2.6, 16.648], [3.426, 2.34, 16.581], [0.44, 1.352, 18.569], [7.256, 8.108, 22.48], [3.75, 5.386, 22.681], [4.135, 9.49, 18.746], [3.754, 0.14, 22.674], [5.501, 4.274, 22.972], [2.003, 2.899, 24.442], [8.911, 1.452, 20.548], [0.948, 9.098, 15.332], [3.777, 4.429, 19.104], [0.249, 6.861, 24.064], [8.97, 4.016, 20.805], [3.817, 7.974, 20.3], [9.0, 0.453, 24.488], [9.061, 8.803, 20.714], [7.253, 5.386, 22.681], [1.998, 4.272, 22.971], [3.753, 2.862, 22.485], [3.488, 6.5, 16.946], [6.891, 1.463, 16.67], [9.893, 9.28, 13.264], [0.788, 9.059, 18.664], [6.388, 7.186, 16.181], [7.315, 1.416, 14.798], [5.868, 5.671, 15.395], [6.464, 4.931, 11.341], [5.568, 9.439, 20.775], [-0.117, 6.146, 19.662], [2.144, 4.892, 13.48], [6.721, 8.612, 18.528], [8.908, 5.067, 19.235], [7.222, 3.934, 18.924], [5.207, 0.319, 19.491], [5.626, 7.37, 12.955], [6.859, 2.713, 12.476], [10.231, 4.206, 15.7], [4.551, 6.92, 18.376], [6.664, 0.98, 18.69], [0.793, 5.992, 11.524], [1.881, 6.111, 17.286], [5.504, 8.566, 17.116], [5.363, 1.54, 20.787], [4.253, 10.126, 13.493]]}, "run_times": ["melt and quench of 2 cells with the learned potential PET-MAD, 64 runs (169 atoms): 2,138 to 6,758 s each on 4 vCPUs (AMD EPYC, Intel Xeon).", "r²SCAN relaxation, 127 runs (169 atoms): 109 to 902 s each on 16 vCPUs (AMD EPYC, Intel Xeon).", "HSE06 single point, 4 runs (169 atoms): 449 to 876 s each on 16 vCPUs (AMD EPYC, Intel Xeon)."]}